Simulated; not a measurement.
{"formula": "RbFeZrSe3", "space_group": "P2_1/m", "property": "electric field gradients and quadrupole couplings", "method": {"name": "r²SCAN+rVV10", "program": "dft", "known_error": "In our tests on 74 crystals, none a known magnet or with a U, 83 quadrupole couplings lay typically 10% from the measured ones, but small ones can be far off, and in four salts with nearly degenerate d orbitals Fe's Mössbauer splittings were mostly 1.6 to 3 times too large."}, "notes": ["The gradients are for atoms at rest. Vzz is the tensor's principal value of largest size. A coupling is the size of eQVzz/h, for the isotope's tabulated quadrupole moment Q (Stone, IAEA, INDC(NDS)-0833, 2021). A site's number counts its element's sites in the structure's order.", "The gradients are those of the magnetic state, whose order, uneven filling of the orbitals or slight distortion can give a site a gradient or an asymmetry that the structure's symmetry forbids. Where it makes a site's atoms differ, the largest is given. An NQR line leaves out the hyperfine field of that order, which would split it.", "The remaining notes are on the crystal's structure and ground state.", "r²SCAN's large moments can open a gap in a chalcogenide or pnictide of Fe, Co or Ni that is really a metal, as FeSe is, though a real gap may also be over twice as wide.", "r²SCAN+rVV10 can choose the wrong magnetic order, or give one to a crystal that really has none."], "structure": {"cell": {"a": 8.993, "b": 3.887, "c": 9.778, "beta": 114.09}, "sites": [["Rb", "2e", 0.2347, 0.25, 0.2534], ["Fe", "2e", 0.095, 0.25, 0.6156], ["Zr", "2e", 0.6944, 0.25, 0.1594], ["Se", "2e", 0.1115, 0.25, 0.8691], ["Se", "2e", 0.5246, 0.25, 0.8507], ["Se", "2e", 0.7928, 0.25, 0.4642]], "relaxed_in": "r²SCAN+rVV10", "starting_structure": "a calculated one from the Alexandria database"}, "values": {"sites": {"Rb": {"Vzz_1e21_V_per_m2": -3.53, "asymmetry": 0.39, "Vzz_axis": "at 36° to its shortest bond (to Se)", "isotope": "87Rb", "quadrupole_coupling_size_MHz": 11.4, "highest_NQR_line_MHz": 5.84}, "Fe": {"Vzz_1e21_V_per_m2": -8.33, "asymmetry": 0.31}, "Zr": {"Vzz_1e21_V_per_m2": 1.82, "asymmetry": 0.33, "isotope": "91Zr", "quadrupole_coupling_size_MHz": 7.74, "highest_NQR_line_MHz": 2.28}, "Se1": {"Vzz_1e21_V_per_m2": 8.6, "asymmetry": 0.31}, "Se2": {"Vzz_1e21_V_per_m2": -2.99, "asymmetry": 0.6}, "Se3": {"Vzz_1e21_V_per_m2": -4.83, "asymmetry": 0.35}}}, "ground_state": {"method": "r²SCAN+rVV10", "program": "dft", "energy_above_hull_meV_per_atom": 0, "magnetic_order": "antiferromagnetic"}, "run_times": {"this_property": ["r²SCAN+rVV10 single point with electric field gradients (24 atoms, 80 k-points, spin-polarised): 2.7 min on 16 vCPUs (Intel Xeon)."]}}